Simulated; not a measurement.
{"formula": "SiO2", "space_group": "I-42d", "property": "large polarons", "method": {"name": "r²SCAN, by Fröhlich's model and Feynman's solution of it, from the band masses, the Born charges and the vibrations at Γ", "program": "dft", "known_error": "In our tests on six simple semiconductors and halides, the electrons' coupling lay within 20% of the value that follows from measurements in five (listed by Devreese, arXiv:cond-mat/0004497) and was half of it in CuCl (whose measured phonon we took from memory), and holes, edges of d or f bands and compounds of Pb, Bi or Po weren't tested."}, "notes": ["Masses are in electron masses, at the polar phonons' energy from each band edge, and α is the Fröhlich coupling. The model leaves out short-range forces, which can trap a carrier whatever its α.", "The remaining notes are on the crystal's structure and ground state.", "A real form can lie above another if it is made at high pressure or temperature. DFT can also misrank two forms, as r²SCAN puts rutile above anatase, and hcp Co above bcc.", "The gap in r²SCAN is typically 20 to 30% too narrow, by our tests."], "caution": "The crystal's structure or ground state is in some doubt; see the notes after the results.", "structure": {"cell": {"a": 4.949, "c": 7.313}, "sites": [["Si", "4a", 0, 0, 0], ["O", "8d", 0.0977, 0.25, 0.125]], "relaxed_in": "r²SCAN", "starting_structure": "a calculated one from the Materials Project"}, "values": {"electron_frohlich_coupling": 1.75, "electron_polaron_binding_meV": 186, "electron_polaron_mass_m_e": 0.77, "hole_frohlich_coupling": 4.78, "hole_polaron_binding_meV": null, "hole_polaron_mass_m_e": null, "mean_longitudinal_polar_phonon_meV": 104}, "ground_state": {"method": "r²SCAN", "program": "dft", "energy_above_hull_meV_per_atom": 6, "magnetic_order": "none"}, "notes_on_the_results": {"notes": ["ε∞ is 2.15 and ε₀ is 3.76, and 1/ε∞ − 1/ε₀, as a mean over directions, is 0.199. The longitudinal polar modes that screen most lie between 65 and 153 meV.", "Electrons, at Γ: the conductivity mass is 0.55, and α uses ⟨√m⟩² = 0.55. Summed over the polar modes, α is 1.75, and with a mean phonon of 104 meV the length √(ħ/2mω) is 8.1 Å. The polaron is bound by 186 meV, and its mass is 0.77.", "Holes, at Γ: the conductivity mass is 4.1, and α uses ⟨√m⟩² = 4.1, over 2 bands. Summed over the polar modes, α is 4.78, and with a mean phonon of 104 meV the length √(ħ/2mω) is 3.0 Å. The polaron is bound by 534 meV, and its mass is 16. The bands' mixing, which is left out, would make the polaron heavier. The polaron's binding and mass count as no value, and α is rough, since the length is too short for a model that treats the crystal as a continuum.", "The remaining notes are on the crystal's structure and ground state.", "The crystal lies 6 meV per atom above another structure of this formula, a measured one (COD 9005017) in space group P3_221."]}, "run_times": {"this_property": ["r²SCAN DFPT Γ-point phonons, permittivity and Born charges with their ground state (6 atoms, 5×5×5 k-mesh): 38 s on 4 vCPUs (AMD EPYC).", "r²SCAN single point with band energies (6 atoms, 5×5×5 k-mesh, bands at 49 k-points): 2 s on 4 vCPUs (AMD EPYC).", "Together these used 2.7 vCPU-minutes."]}}